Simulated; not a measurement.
{"formula": "Rb2KAgCl4", "space_group": "Cmcm", "property": "spin–orbit splittings at the band edges", "method": {"name": "r²SCAN with spin–orbit coupling", "program": "dft", "known_error": "In our tests on 11 semiconductors with no atom heavier than tellurium, r²SCAN's split-off energies were typically 5% under the measured ones (in Carrier and Wei, arXiv:cond-mat/0403409), while its gaps are usually too narrow, and its spin splittings have had only one test against measurement (Sakano et al., arXiv:1205.3005)."}, "notes": ["The bands, and so the gap, were made self-consistent with spin–orbit coupling, with no atom moved.", "The crystal has an inversion, which with time reversal keeps every level twofold, so no band's spins are split.", "The remaining notes are on the crystal's structure and ground state.", "r²SCAN+rVV10 puts Cu's and Ag's filled d levels too high, so such a compound's gap is typically 1 to 2 eV too narrow, and can close."], "structure": {"cell": {"a": 4.398, "b": 14.451, "c": 15.841}, "sites": [["Rb", "8f", 0, 0.3616, 0.056], ["K", "4c", 0, 0.1124, 0.25], ["Ag", "4c", 0, 0.8446, 0.25], ["Cl", "4a", 0, 0, 0], ["Cl", "4c", 0, 0.4431, 0.25], ["Cl", "8f", 0, 0.2822, 0.6347]], "relaxed_in": "r²SCAN+rVV10", "starting_structure": "a calculated one from the Alexandria database"}, "values": {"r²SCAN_gap_without_the_coupling_eV": 3.68, "r²SCAN_gap_with_the_coupling_eV": 3.65, "valence_top_at": "Γ", "conduction_bottom_at": "Γ", "valence_spin_splitting_meV": 0, "valence_spin_splitting_coefficient_α_eV_Å": 0, "conduction_spin_splitting_meV": 0, "conduction_spin_splitting_coefficient_α_eV_Å": 0}, "ground_state": {"method": "r²SCAN+rVV10", "program": "dft", "energy_above_hull_meV_per_atom": 61, "magnetic_order": "none"}, "notes_on_the_results": {"notes": ["Without the coupling, neither edge is a threefold level that lies clear of the other bands, so no split-off energy is given."]}, "run_times": {"this_property": ["r²SCAN single point, 2 runs (16 atoms): 27 s (80 k-points) and 31 s (24 k-points) on 4 vCPUs (Intel Xeon).", "r²SCAN single point with band energies (16 atoms, 24 k-points, bands at 60 k-points): 12 s on 16 vCPUs (Intel Xeon).", "r²SCAN single point with band energies (16 atoms, 24 k-points, bands at 5 k-points): 18 s on 4 vCPUs (Intel Xeon).", "r²SCAN+SOC single point with band energies (16 atoms, 24 k-points, with a search for the band edges over many further k-points): 35 s on 16 vCPUs (Intel Xeon).", "Together these used 18 vCPU-minutes."]}}